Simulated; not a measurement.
{"formula": "Ba5Eu", "space_group": "Cmmm", "property": "electric field gradients and quadrupole couplings", "method": {"name": "r²SCAN", "program": "dft", "known_error": "In our tests on 74 crystals, none a known magnet or with a U, 83 quadrupole couplings lay typically 10% from the measured ones, but small ones can be far off, and in four salts with nearly degenerate d orbitals Fe's Mössbauer splittings were mostly 1.6 to 3 times too large."}, "notes": ["The gradients are for atoms at rest. Vzz is the tensor's principal value of largest size. A coupling is the size of eQVzz/h, for the isotope's tabulated quadrupole moment Q (Stone, IAEA, INDC(NDS)-0833, 2021). A site's number counts its element's sites in the structure's order.", "Spin–orbit coupling is left out, which can move the gradients at and beside Eu. In our tests it moved some heavy elements' by next to nothing, and Bi's in Bi₂Se₃ by over half.", "We haven't compared a gradient at Eu with measurement, so the known error doesn't cover it.", "The gradients are those of the magnetic state, whose order, uneven filling of the orbitals or slight distortion can give a site a gradient or an asymmetry that the structure's symmetry forbids. Where it makes a site's atoms differ, the largest is given. An NQR line leaves out the hyperfine field of that order, which would split it.", "The remaining notes are on the crystal's structure and ground state.", "r²SCAN puts Eu's filled 4f levels too high, which narrows the gap of a compound of divalent Eu or closes it, and its volume can be 5% too small.", "r²SCAN can choose the wrong magnetic order in a metal."], "caution": "Some of these results are doubtful; see the notes after them.", "values": {"sites": {"Ba1": {"Vzz_1e21_V_per_m2": -0.98, "asymmetry": 0.35, "Vzz_axis": "along a", "isotope": "137Ba", "quadrupole_coupling_size_MHz": 5.58, "highest_NQR_line_MHz": 2.85}, "Ba2": {"Vzz_1e21_V_per_m2": 3.18, "asymmetry": 0.07, "Vzz_axis": "along a", "isotope": "137Ba", "quadrupole_coupling_size_MHz": 18.1, "highest_NQR_line_MHz": 9.08}, "Ba3": {"Vzz_1e21_V_per_m2": 2.97, "asymmetry": 0.32, "Vzz_axis": "along a", "isotope": "137Ba", "quadrupole_coupling_size_MHz": 17.0, "highest_NQR_line_MHz": 8.62}, "Eu": {"Vzz_1e21_V_per_m2": 2.41, "asymmetry": 0.31, "isotope": "151Eu", "quadrupole_coupling_size_MHz": 52.7, "highest_NQR_line_MHz": 15.5}}}, "structure": {"cell": {"a": 7.09, "b": 21.711, "c": 4.912}, "sites": [["Ba", "2a", 0, 0, 0], ["Ba", "4i", 0, 0.3494, 0], ["Ba", "4j", 0, 0.1726, 0.5], ["Eu", "2c", 0.5, 0, 0.5]], "relaxed_in": "r²SCAN", "starting_structure": "a calculated one from the Alexandria database"}, "ground_state": {"method": "r²SCAN", "program": "dft", "energy_above_hull_meV_per_atom": 0, "magnetic_order": "ferromagnetic"}, "notes_on_the_results": {"notes": ["At Eu, a coarser mesh of k-points may change the gradient by up to a quarter, or by 0.04 × 10²¹ V/m² where it is small."]}, "run_times": {"this_property": ["r²SCAN single point with electric field gradients, 2 runs (6 atoms, spin-polarised): 1.8 min (486 k-points) and 1.9 min (1,080 k-points) on 16 vCPUs (Intel Xeon)."]}}